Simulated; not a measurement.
{"formula": "Hf4CoC2", "space_group": "Cmcm", "property": "magnetic ground state among collinear orders", "method": {"name": "r²SCAN", "program": "dft", "known_error": "On metals of V to Ni other than oxides and halides in our tests, it told rightly whether a magnet has a net moment or is an antiferromagnet in 82 of 96, made strong magnets' net moments 14% too large on average, and gave moments to 13 of 22 that have no magnetic order. Its competing phases and elements may have used any of our builds. Put on one zero, their energies agreed within 0.13 meV per atom in nine of ten, but about one magnetic run in fifty ended in another state."}, "notes": ["The moments are spins alone, and a site's is that within a sphere whose radius is about 0.4 of its atom's shortest bond.", "A label such as Hf2 counts that element's sites, in the structure's order.", "The values with spin–orbit coupling rest on a further run, with no atom moved and the spins started along c. All the others leave it out.", "r²SCAN puts the magnetic metals Cr, Fe and Co too low in energy beside many of their compounds, so one that has been made can seem unstable, most of all where that element is among its competing phases.", "Plain r²SCAN's moments in the antiferromagnetic metals that we tested were about right where the measured ones are large, but 1 to 2 μB too high where those are about 2 μB or less. Plain r²SCAN also gives moments, small or large, to many metals that have no magnetic order."], "caution": "Some of these results are doubtful; see the notes after them.", "structure": {"cell": {"a": 3.276, "b": 10.962, "c": 11.709}, "sites": [["Hf", "4a", 0, 0, 0], ["Hf", "4c", 0, 0.4389, 0.25], ["Hf", "8f", 0, 0.2705, 0.6116], ["Co", "4c", 0, 0.112, 0.25], ["C", "8f", 0, 0.3648, 0.0599]], "relaxed_in": "r²SCAN", "starting_structure": "a calculated one from the Alexandria database"}, "values": {"magnetic_order": "antiferromagnetic", "kind_of_order_is_decided_in_this_method": true, "net_moment_μB_per_formula_unit": 0.0, "site_moments_μB": {"Hf2": [0.04, -0.04], "Co": [0.66, -0.66]}, "with_spin_orbit": {"sizes_of_spin_moments_μB": {"Co": 0.67}}, "without_it_on_the_same_k_points": {"sizes_of_spin_moments_μB": {"Co": 0.67}}, "list_of_orders": [{"order": "the ground state's order (spins opposed in all of the Co–Co pairs at 5.72 Å and all at 6.35 Å)", "energy_meV_per_magnetic_atom": -7.5}, {"order": "spins opposed in all of the Co–Co pairs at 5.72 Å and half at 6.35 Å", "energy_meV_per_magnetic_atom": -4.1}, {"order": "spins opposed in none of the Co–Co pairs at 5.72 Å and all at 6.35 Å", "energy_meV_per_magnetic_atom": -3.8}, {"order": "spins opposed in none of the Co–Co pairs at 5.72 Å and half at 6.35 Å", "energy_meV_per_magnetic_atom": -2.7}, {"order": "parallel spins", "energy_meV_per_magnetic_atom": 0}]}, "ground_state": {"method": "r²SCAN", "program": "dft", "energy_above_hull_meV_per_atom": 79}, "notes_on_the_results": {"notes": ["By their coarse meshes of k-points, the list's energies can be several meV off.", "Spins are parallel out to 3.28 Å, and opposed in all of the Co–Co pairs at 5.72 Å and in all at 6.35 Å. The spins form (010) layers 2.5 to 3.0 Å apart, two up and two down.", "This is the lowest state found from 11 collinear starts. The list's distances and energies, per Co, are from rougher runs with fewer k-points, on the structure relaxed from parallel spins. With the full k-points, and relaxed only where that promised a gain, this state lies 6.5 meV per Co below parallel spins. Relaxing this order promised next to no gain, so its structure is the one to which the parallel start relaxed. The list leaves out further states, from −1.5 up."]}}